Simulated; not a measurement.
{"formula": "MnFeCoSi", "space_group": "F-43m", "property": "plasma frequency and Fermi velocity", "method": {"name": "r²SCAN", "program": "The DFT code and BoltzTraP2 26.3.1", "known_error": "In our tests on 28 metals, its plasma frequencies missed the measured ones by 13% in the median and were mostly too high, most of all in the magnets Fe and FeSn, at 1.7 and 2.6 times the measured."}, "notes": ["BoltzTraP2 interpolated the bands from 364 irreducible k-points. The sums over the Fermi surface are at 300 K, without spin–orbit coupling. The plasma frequency is Drude's, unscreened. All electrons are taken to have one mean free path λ, which isn't calculated. Correlations that make electrons heavier are left out.", "These are the figures of the magnetic order that is given, and can change much with that order.", "The remaining notes are on the crystal's structure and ground state.", "r²SCAN puts the magnetic metals Cr, Fe and Co too low in energy beside many of their compounds, so one that has been made can seem unstable, most of all where that element is among its competing phases.", "r²SCAN can give a metal moments that are too large, or that the real one lacks, and can choose the wrong order."], "values": {"plasma_frequency_eV": 1.46, "rms_fermi_velocity_1e5_m_per_s": 1.85, "resistivity_times_mean_free_path_1e-16_ohm_m2": 48.5, "spin_polarisation_of_current_percent": 100}, "structure": {"cell": {"a": 5.563}, "sites": [["Mn", "4a", 0, 0, 0], ["Fe", "4c", 0.25, 0.25, 0.25], ["Co", "4d", 0.75, 0.75, 0.75], ["Si", "4b", 0.5, 0.5, 0.5]], "relaxed_in": "r²SCAN", "starting_structure": "a calculated one from the Materials Cloud three-dimensional crystals database, as copied in the data set Massive Atomic Diversity"}, "ground_state": {"method": "r²SCAN", "program": "dft", "energy_above_hull_meV_per_atom": 71, "magnetic_order": "ferromagnetic"}, "notes_on_the_results": {"notes": ["The mean plasma frequency is 1.45 eV for the majority spin and 0.05 eV for the minority spin, which add in squares. In these sums the two spins have 0.26 and 0.00 states per eV and atom. With one relaxation time, the current's spin polarisation is 100%, in favour of the majority spin."]}, "run_times": {"this_property": ["r²SCAN single point with band energies, 5 runs (4 atoms, 18×18×18 k-mesh, spin-polarised): from 19 s (bands at 320 k-points) to 34 s (bands at 364 k-points) on 4 vCPUs (AMD EPYC), summing to 2.2 min.", "BoltzTraP2, band interpolation and Boltzmann transport, 3 runs (4 atoms, 8 bands): from 8 s (72 irreducible k-points) to 9 s (364 irreducible k-points) on 4 vCPUs (AMD EPYC), summing to 25 s.", "Together these used 11 vCPU-minutes."]}}